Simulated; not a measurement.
{"material": "amorphous Mg₂Y₂O₅ on 4H-SiC", "family": "amorphous insulators on GaN and silicon carbide", "design": {"channel": "4H-SiC", "host": "Y", "guest": "Mg", "share": 0.5, "nitrogen": 0}, "what": "one periodic stack of amorphous Mg₂Y₂O₅ and 4H-SiC(0001), with two interfaces", "formula": "Mg22Y22C120H24O67Si120", "method": "Quenched from the melt with the learned potential PET-MAD, and partly relaxed in r²SCAN with the channel's inner planes held. The barriers use this stack's line-up, HSE06 edges for the channel, and dielectric-dependent PBE0 edges for the vibrating glass. The channel is two mirrored halves, whose backs are capped with hydrogen and face each other across a gap.", "check_against_measurements": {"summary": "Barriers for holes were compared with 18 photoemission values from three groups, mostly of simple oxides on GaN. A change of insulator within one group's values was 0.63 eV off, against 1.03 eV for predicting no change, but among the metal oxides alone it was hardly better than predicting no change. Barriers for electrons failed the same check (1.6 eV off, no better than no change), and oxynitrides, the interface's own dipole and the other properties are unchecked.", "properties": {"barrier for holes": {"bar": "missed, with an error in a change of 0.63 eV, where 0.5 was allowed and predicting no change gives 1.03", "least_change_taken_as_resolved": "0.65 eV"}}, "failed": {"barrier for electrons": "an error in a change of 1.63 eV, against a bar of 0.50 and 1.60 for predicting no change"}}, "known_limit": "Against 12 measured cases on GaN and SiC, ten of this method's conduction edges were within about 0.8 eV, as often high as low. MgO's was about 3 eV too low, and that of an oxide of Al and Ti 1.5 eV too high. So a change in the barrier for electrons between insulators was no better than predicting none.", "caveats": ["By our own rule, a cell is partly crystallised if its cations' strongest Bragg peak is over half a perfect crystal's. Glassy ones have 0.15 to 0.4 of it, and some lie between.", "The hybrid's gaps of these glasses can miss those of real films by about 2 eV either way. Silica's is 9.9 eV against a measured 8.9 (Afanas'ev and Stesmans, 2000), and MgO's barriers on GaN are 2.3 eV for holes and 0.1 for electrons, against a measured 1.2 and 2.8 (Supardan and colleagues, 2019)."], "quench_ps": 13.8, "partly_crystallised": false, "strongest_bragg_peak_of_the_cations": 0.211, "barriers_ev": {"electrons": -0.063, "holes": 2.6}, "r2scan_gap_at_one_k_point_ev": 2.369, "largest_force_left_ev_angstrom": 0.041, "structure_from_learned_potential": {"lattice_angstrom": [[9.228, 5.328, 0.0], [-9.228, 5.328, 0.0], [0.0, 0.0, 44.105]], "sites_fractional": [["Si", 0.9948, 0.5018, 0.6223], ["Si", 0.1617, 0.834, 0.6218], ["Si", 0.9953, 0.0032, 0.6221], ["Si", 0.1636, 0.3342, 0.622], ["Si", 0.3318, 0.6689, 0.6202], ["Si", 0.3264, 0.1616, 0.6211], ["Si", 0.4963, 0.4977, 0.6206], ["Si", 0.6653, 0.8345, 0.6211], ["Si", 0.5004, 0.002, 0.6214], ["Si", 0.6599, 0.3349, 0.6221], ["Si", 0.8288, 0.6686, 0.6232], ["Si", 0.8372, 0.1727, 0.6203], ["C", 0.1635, 0.6681, 0.6077], ["C", 0.3314, 0.9979, 0.6074], ["C", 0.1628, 0.1671, 0.6075], ["C", 0.3307, 0.5008, 0.6073], ["C", 0.499, 0.8353, 0.6071], ["C", 0.4936, 0.3301, 0.6069], ["C", 0.6635, 0.6664, 0.6072], ["C", 0.8311, 0.0017, 0.607], ["C", 0.666, 0.1696, 0.6078], ["C", 0.8287, 0.5015, 0.6082], ["C", 0.9966, 0.8357, 0.6081], ["C", 0.0013, 0.3392, 0.6067], ["Si", 0.1658, 0.6668, 0.5644], ["Si", 0.3329, 0.9994, 0.5643], ["Si", 0.1658, 0.1667, 0.5644], ["Si", 0.3326, 0.4999, 0.5643], ["Si", 0.5, 0.8338, 0.5641], ["Si", 0.499, 0.3327, 0.5642], ["Si", 0.6665, 0.6665, 0.5644], ["Si", 0.8332, 0.0001, 0.5642], ["Si", 0.6665, 0.1673, 0.5645], ["Si", 0.8324, 0.5002, 0.5649], ["Si", 0.9993, 0.8337, 0.5648], ["Si", 0.0005, 0.3347, 0.5642], ["C", 0.1667, 0.5, 0.5501], ["C", 0.3333, 0.8333, 0.5501], ["C", 0.1667, 1.0, 0.5501], ["C", 0.3333, 0.3333, 0.5501], ["C", 0.5, 0.6667, 0.5501], ["C", 0.5, 0.1667, 0.5501], ["C", 0.6667, 0.5, 0.5501], ["C", 0.8333, 0.8333, 0.5501], ["C", 0.6667, 1.0, 0.5501], ["C", 0.8333, 0.3333, 0.5501], ["C", 0.0, 0.6667, 0.5501], ["C", 0.0, 0.1667, 0.5501], ["Si", 0.1667, 0.5, 0.5072], ["Si", 0.3333, 0.8333, 0.5072], ["Si", 0.1667, 1.0, 0.5072], ["Si", 0.3333, 0.3333, 0.5072], ["Si", 0.5, 0.6667, 0.5072], ["Si", 0.5, 0.1667, 0.5072], ["Si", 0.6667, 0.5, 0.5072], ["Si", 0.8333, 0.8333, 0.5072], ["Si", 0.6667, 1.0, 0.5072], ["Si", 0.8333, 0.3333, 0.5072], ["Si", 0.0, 0.6667, 0.5072], ["Si", 0.0, 0.1667, 0.5072], ["C", 0.1667, 0.6667, 0.4929], ["C", 0.3333, 0.0, 0.4929], ["C", 0.1667, 0.1667, 0.4929], ["C", 0.3333, 0.5, 0.4929], ["C", 0.5, 0.8333, 0.4929], ["C", 0.5, 0.3333, 0.4929], ["C", 0.6667, 0.6667, 0.4929], ["C", 0.8333, 0.0, 0.4929], ["C", 0.6667, 0.1667, 0.4929], ["C", 0.8333, 0.5, 0.4929], ["C", 0.0, 0.8333, 0.4929], ["C", 0.0, 0.3333, 0.4929], ["Si", 0.1667, 0.6667, 0.4501], ["Si", 0.3333, 0.0, 0.4501], ["Si", 0.1667, 0.1667, 0.4501], ["Si", 0.3333, 0.5, 0.4501], ["Si", 0.5, 0.8333, 0.4501], ["Si", 0.5, 0.3333, 0.4501], ["Si", 0.6667, 0.6667, 0.4501], ["Si", 0.8333, 0.0, 0.4501], ["Si", 0.6667, 0.1667, 0.4501], ["Si", 0.8333, 0.5, 0.4501], ["Si", 0.0, 0.8333, 0.4501], ["Si", 0.0, 0.3333, 0.4501], ["C", 1.0, 0.5, 0.4359], ["C", 0.1667, 0.8333, 0.4359], ["C", 0.0, 0.0, 0.4359], ["C", 0.1667, 0.3333, 0.4359], ["C", 0.3333, 0.6667, 0.4359], ["C", 0.3333, 0.1667, 0.4359], ["C", 0.5, 0.5, 0.4359], ["C", 0.6667, 0.8333, 0.4359], ["C", 0.5, 1.0, 0.4359], ["C", 0.6667, 0.3333, 0.4359], ["C", 0.8333, 0.6667, 0.4359], ["C", 0.8333, 0.1667, 0.4359], ["Si", 1.0, 0.5, 0.393], ["Si", 0.1667, 0.8333, 0.393], ["Si", 0.0, 0.0, 0.393], ["Si", 0.1667, 0.3333, 0.393], ["Si", 0.3333, 0.6667, 0.393], ["Si", 0.3333, 0.1667, 0.393], ["Si", 0.5, 0.5, 0.393], ["Si", 0.6667, 0.8333, 0.393], ["Si", 0.5, 1.0, 0.393], ["Si", 0.6667, 0.3333, 0.393], ["Si", 0.8333, 0.6667, 0.393], ["Si", 0.8333, 0.1667, 0.393], ["C", 0.1667, 0.6667, 0.3787], ["C", 0.3333, 0.0, 0.3787], ["C", 0.1667, 0.1667, 0.3787], ["C", 0.3333, 0.5, 0.3787], ["C", 0.5, 0.8333, 0.3787], ["C", 0.5, 0.3333, 0.3787], ["C", 0.6667, 0.6667, 0.3787], ["C", 0.8333, 0.0, 0.3787], ["C", 0.6667, 0.1667, 0.3787], ["C", 0.8333, 0.5, 0.3787], ["C", 0.0, 0.8333, 0.3787], ["C", 0.0, 0.3333, 0.3787], ["H", 0.1667, 0.6667, 0.3544], ["H", 0.3333, 0.0, 0.3544], ["H", 0.1667, 0.1667, 0.3544], ["H", 0.3333, 0.5, 0.3544], ["H", 0.5, 0.8333, 0.3544], ["H", 0.5, 0.3333, 0.3544], ["H", 0.6667, 0.6667, 0.3544], ["H", 0.8333, 0.0, 0.3544], ["H", 0.6667, 0.1667, 0.3544], ["H", 0.8333, 0.5, 0.3544], ["H", 0.0, 0.8333, 0.3544], ["H", 0.0, 0.3333, 0.3544], ["Si", 0.0035, 0.5024, 0.9989], ["Si", 0.1705, 0.8369, 0.9993], ["Si", 0.0079, 0.0032, 0.0015], ["Si", 0.1695, 0.3393, 0.999], ["Si", 0.3388, 0.6732, 0.0007], ["Si", 0.3367, 0.1707, 0.9995], ["Si", 0.499, 0.4983, 0.0013], ["Si", 0.6695, 0.8323, 0.9973], ["Si", 0.505, 0.0074, 0.9992], ["Si", 0.6722, 0.3353, 0.9998], ["Si", 0.8308, 0.6649, 0.9989], ["Si", 0.8367, 0.1655, 0.0003], ["C", 0.1685, 0.6693, 0.0136], ["C", 0.3357, 0.0029, 0.0137], ["C", 0.1718, 0.173, 0.0143], ["C", 0.3347, 0.5036, 0.0147], ["C", 0.5069, 0.8397, 0.0131], ["C", 0.5038, 0.3335, 0.0144], ["C", 0.667, 0.6674, 0.0136], ["C", 0.8357, 0.998, 0.0135], ["C", 0.6713, 0.169, 0.0143], ["C", 0.8372, 0.5024, 0.0135], ["C", 0.0011, 0.8318, 0.0136], ["C", 0.0017, 0.3355, 0.0136], ["Si", 0.1665, 0.667, 0.0568], ["Si", 0.3336, 0.0004, 0.0568], ["Si", 0.1679, 0.1683, 0.0571], ["Si", 0.3332, 0.5004, 0.0572], ["Si", 0.5019, 0.8347, 0.0566], ["Si", 0.5006, 0.3329, 0.0571], ["Si", 0.6669, 0.6674, 0.0568], ["Si", 0.833, 0.9991, 0.0568], ["Si", 0.6673, 0.167, 0.057], ["Si", 0.8341, 0.5005, 0.0568], ["Si", 0.0001, 0.8325, 0.0569], ["Si", 0.0003, 0.334, 0.0568], ["C", 0.1667, 0.5, 0.0712], ["C", 0.3333, 0.8333, 0.0712], ["C", 0.1667, 1.0, 0.0712], ["C", 0.3333, 0.3333, 0.0712], ["C", 0.5, 0.6667, 0.0712], ["C", 0.5, 0.1667, 0.0712], ["C", 0.6667, 0.5, 0.0712], ["C", 0.8333, 0.8333, 0.0712], ["C", 0.6667, 1.0, 0.0712], ["C", 0.8333, 0.3333, 0.0712], ["C", 0.0, 0.6667, 0.0712], ["C", 0.0, 0.1667, 0.0712], ["Si", 0.1667, 0.5, 0.1142], ["Si", 0.3333, 0.8333, 0.1142], ["Si", 0.1667, 1.0, 0.1142], ["Si", 0.3333, 0.3333, 0.1142], ["Si", 0.5, 0.6667, 0.1142], ["Si", 0.5, 0.1667, 0.1142], ["Si", 0.6667, 0.5, 0.1142], ["Si", 0.8333, 0.8333, 0.1142], ["Si", 0.6667, 1.0, 0.1142], ["Si", 0.8333, 0.3333, 0.1142], ["Si", 0.0, 0.6667, 0.1142], ["Si", 0.0, 0.1667, 0.1142], ["C", 0.1667, 0.6667, 0.1285], ["C", 0.3333, 0.0, 0.1285], ["C", 0.1667, 0.1667, 0.1285], ["C", 0.3333, 0.5, 0.1285], ["C", 0.5, 0.8333, 0.1285], ["C", 0.5, 0.3333, 0.1285], ["C", 0.6667, 0.6667, 0.1285], ["C", 0.8333, 0.0, 0.1285], ["C", 0.6667, 0.1667, 0.1285], ["C", 0.8333, 0.5, 0.1285], ["C", 0.0, 0.8333, 0.1285], ["C", 0.0, 0.3333, 0.1285], ["Si", 0.1667, 0.6667, 0.1713], ["Si", 0.3333, 0.0, 0.1713], ["Si", 0.1667, 0.1667, 0.1713], ["Si", 0.3333, 0.5, 0.1713], ["Si", 0.5, 0.8333, 0.1713], ["Si", 0.5, 0.3333, 0.1713], ["Si", 0.6667, 0.6667, 0.1713], ["Si", 0.8333, 0.0, 0.1713], ["Si", 0.6667, 0.1667, 0.1713], ["Si", 0.8333, 0.5, 0.1713], ["Si", 0.0, 0.8333, 0.1713], ["Si", 0.0, 0.3333, 0.1713], ["C", 1.0, 0.5, 0.1854], ["C", 0.1667, 0.8333, 0.1854], ["C", 0.0, 0.0, 0.1854], ["C", 0.1667, 0.3333, 0.1854], ["C", 0.3333, 0.6667, 0.1854], ["C", 0.3333, 0.1667, 0.1854], ["C", 0.5, 0.5, 0.1854], ["C", 0.6667, 0.8333, 0.1854], ["C", 0.5, 1.0, 0.1854], ["C", 0.6667, 0.3333, 0.1854], ["C", 0.8333, 0.6667, 0.1854], ["C", 0.8333, 0.1667, 0.1854], ["Si", 1.0, 0.5, 0.2284], ["Si", 0.1667, 0.8333, 0.2284], ["Si", 0.0, 0.0, 0.2284], ["Si", 0.1667, 0.3333, 0.2284], ["Si", 0.3333, 0.6667, 0.2284], ["Si", 0.3333, 0.1667, 0.2284], ["Si", 0.5, 0.5, 0.2284], ["Si", 0.6667, 0.8333, 0.2284], ["Si", 0.5, 1.0, 0.2284], ["Si", 0.6667, 0.3333, 0.2284], ["Si", 0.8333, 0.6667, 0.2284], ["Si", 0.8333, 0.1667, 0.2284], ["C", 0.1667, 0.6667, 0.2427], ["C", 0.3333, 0.0, 0.2427], ["C", 0.1667, 0.1667, 0.2427], ["C", 0.3333, 0.5, 0.2427], ["C", 0.5, 0.8333, 0.2427], ["C", 0.5, 0.3333, 0.2427], ["C", 0.6667, 0.6667, 0.2427], ["C", 0.8333, 0.0, 0.2427], ["C", 0.6667, 0.1667, 0.2427], ["C", 0.8333, 0.5, 0.2427], ["C", 0.0, 0.8333, 0.2427], ["C", 0.0, 0.3333, 0.2427], ["H", 0.1667, 0.6667, 0.2669], ["H", 0.3333, 0.0, 0.2669], ["H", 0.1667, 0.1667, 0.2669], ["H", 0.3333, 0.5, 0.2669], ["H", 0.5, 0.8333, 0.2669], ["H", 0.5, 0.3333, 0.2669], ["H", 0.6667, 0.6667, 0.2669], ["H", 0.8333, 0.0, 0.2669], ["H", 0.6667, 0.1667, 0.2669], ["H", 0.8333, 0.5, 0.2669], ["H", 0.0, 0.8333, 0.2669], ["H", 0.0, 0.3333, 0.2669], ["Y", 0.8746, 0.9998, 0.9341], ["Y", 0.6694, 0.4017, 0.8713], ["O", 0.6415, 0.3281, 0.6592], ["O", 0.7936, 0.0794, 0.711], ["Y", 0.6147, 0.6024, 0.9282], ["O", 0.4892, 0.487, 0.6577], ["O", 0.5526, 0.219, 0.7197], ["O", 0.7875, 0.2656, 0.7666], ["Mg", 0.3238, 0.3413, 0.9368], ["Y", 0.5097, 0.6577, 0.6882], ["Y", 0.4215, 0.614, 0.8681], ["O", 0.6795, 0.226, 0.8408], ["Y", 0.7381, 0.0244, 0.7554], ["Mg", 0.0499, 0.5741, 0.8729], ["Mg", 0.2956, 0.8397, 0.8653], ["O", 0.635, 0.6128, 0.8715], ["O", 0.1823, 0.1609, 0.7146], ["O", 0.3778, 0.9857, 0.8324], ["Y", 0.689, 0.1806, 0.6854], ["O", 0.0366, 0.42, 0.8486], ["O", 0.9947, 0.5121, 0.6596], ["O", 0.6767, 0.8259, 0.9589], ["O", 0.2749, 0.4022, 0.8446], ["O", 0.9482, 0.8541, 0.91], ["Mg", 0.8081, 0.7061, 0.7402], ["O", 0.6797, 0.3308, 0.9626], ["O", 0.4952, 0.8599, 0.8841], ["O", 0.5003, 0.3535, 0.9097], ["Y", 0.8316, 0.3099, 0.9313], ["O", 0.5056, 0.0241, 0.962], ["Y", 0.9956, 0.6874, 0.9311], ["O", 0.6742, 0.7603, 0.7221], ["Mg", 0.2038, 0.5064, 0.8154], ["O", 0.8552, 0.1876, 0.6568], ["O", 0.0272, 0.0096, 0.9648], ["O", 0.6628, 0.5845, 0.7723], ["O", 0.5056, 0.0026, 0.6596], ["O", 0.1252, 0.839, 0.7836], ["O", 0.8849, 0.9546, 0.768], ["Mg", 0.9589, 0.02, 0.8101], ["O", 0.1045, 0.6414, 0.7157], ["Y", 0.698, 0.6532, 0.8214], ["Mg", 0.1959, 0.9823, 0.8172], ["Mg", 0.1762, 0.019, 0.9369], ["O", 0.9702, 0.8383, 0.7121], ["O", 0.9093, 0.8257, 0.8251], ["O", 0.4817, 0.9181, 0.7688], ["Y", 0.6843, 0.0708, 0.8706], ["O", 0.8059, 0.5093, 0.8226], ["O", 0.0885, 0.7566, 0.8543], ["Y", 0.3285, 0.8487, 0.6889], ["Y", 0.4959, 0.6392, 0.7603], ["O", 0.1741, 0.8451, 0.9613], ["O", 0.0644, 0.5399, 0.7851], ["Mg", 0.9935, 0.865, 0.8668], ["O", 0.1849, 0.6616, 0.9074], ["O", 0.3737, 0.7037, 0.72], ["O", 0.3812, 0.542, 0.9142], ["Mg", 0.9943, 0.1761, 0.6886], ["Y", 0.0662, 0.2359, 0.8665], ["Mg", 0.9617, 0.4434, 0.7444], ["Y", 0.4374, 0.3065, 0.6905], ["O", 0.1755, 0.1872, 0.9086], ["O", 0.5624, 0.7467, 0.8072], ["O", 0.3099, 0.141, 0.6581], ["O", 0.3414, 0.6875, 0.964], ["O", 0.3056, 0.6915, 0.8368], ["Y", 0.3867, 0.8528, 0.9295], ["Y", 0.3294, 0.1722, 0.8786], ["O", 0.8275, 0.5261, 0.7281], ["O", 0.1577, 0.8366, 0.6598], ["O", 0.0081, 0.5042, 0.9606], ["O", 0.6661, 0.8304, 0.6581], ["Y", 0.8718, 0.3346, 0.8141], ["Mg", 0.4512, 0.8506, 0.8123], ["O", 0.8745, 0.5004, 0.8995], ["O", 0.4188, 0.4614, 0.721], ["O", 0.4879, 0.4838, 0.9648], ["Mg", 0.5087, 0.1775, 0.8189], ["O", 0.469, 0.3088, 0.8407], ["Y", 0.1576, 0.5032, 0.6881], ["O", 0.8771, 0.124, 0.8324], ["Mg", 0.4421, 0.071, 0.7513], ["O", 0.8404, 0.1565, 0.9631], ["O", 0.1268, 0.0657, 0.851], ["O", 0.3008, 0.4522, 0.7806], ["Mg", 0.5111, 0.2003, 0.9378], ["O", 0.9887, 0.0093, 0.6601], ["Mg", 0.3258, 0.3111, 0.8092], ["Y", 0.6565, 0.382, 0.7582], ["O", 0.817, 0.6529, 0.9614], ["O", 0.2759, 0.9439, 0.7267], ["Mg", 0.0007, 0.6832, 0.8133], ["O", 0.3378, 0.1755, 0.9617], ["O", 0.1632, 0.1284, 0.792], ["O", 0.1576, 0.3326, 0.6593], ["O", 0.3053, 0.9873, 0.9053], ["Mg", 0.8262, 0.8466, 0.684], ["Mg", 0.1394, 0.9959, 0.6839], ["Mg", 0.9481, 0.643, 0.6904], ["O", 0.3364, 0.6745, 0.6582], ["Mg", 0.2245, 0.334, 0.7421], ["O", 0.6368, 0.2004, 0.9023], ["Mg", 0.21, 0.5306, 0.9389], ["Y", 0.2247, 0.7413, 0.7564], ["O", 0.8762, 0.1549, 0.8998], ["Y", 0.0981, 0.9913, 0.7508], ["O", 0.4581, 0.2144, 0.78], ["O", 0.1753, 0.3551, 0.962], ["O", 0.8297, 0.68, 0.6601], ["O", 0.0599, 0.3465, 0.7233]]}, "structure_after_r2scan": {"lattice_angstrom": [[9.228, 5.328, 0.0], [-9.228, 5.328, 0.0], [0.0, 0.0, 44.105]], "sites_fractional": [["Si", 0.9941, 0.5004, 0.6221], ["Si", 0.1623, 0.833, 0.6219], ["Si", 0.9957, 0.002, 0.6218], ["Si", 0.164, 0.3327, 0.6218], ["Si", 0.3323, 0.6669, 0.6204], ["Si", 0.3268, 0.1608, 0.6211], ["Si", 0.4966, 0.4962, 0.6209], ["Si", 0.6646, 0.8326, 0.6216], ["Si", 0.4999, 1.0, 0.6215], ["Si", 0.6608, 0.3328, 0.6223], ["Si", 0.8286, 0.6677, 0.6237], ["Si", 0.8376, 0.1716, 0.6201], ["C", 0.1639, 0.6669, 0.6079], ["C", 0.3315, 0.9972, 0.6074], ["C", 0.1631, 0.166, 0.6073], ["C", 0.3312, 0.4995, 0.6074], ["C", 0.4988, 0.8337, 0.6073], ["C", 0.4945, 0.3292, 0.6072], ["C", 0.6635, 0.6653, 0.6075], ["C", 0.8306, 0.0001, 0.6071], ["C", 0.6659, 0.1676, 0.6078], ["C", 0.8283, 0.5005, 0.6084], ["C", 0.9968, 0.8342, 0.6083], ["C", 0.0013, 0.338, 0.6065], ["Si", 0.166, 0.6666, 0.5646], ["Si", 0.333, 0.9992, 0.5644], ["Si", 0.1658, 0.1665, 0.5644], ["Si", 0.3327, 0.4997, 0.5643], ["Si", 0.5, 0.8335, 0.5643], ["Si", 0.4991, 0.3325, 0.5644], ["Si", 0.6664, 0.6663, 0.5646], ["Si", 0.8329, 0.9997, 0.5643], ["Si", 0.6664, 0.1669, 0.5645], ["Si", 0.8322, 0.5001, 0.565], ["Si", 0.9992, 0.8334, 0.5649], ["Si", 0.0006, 0.3347, 0.5642], ["C", 0.1667, 0.5, 0.5501], ["C", 0.3333, 0.8333, 0.5501], ["C", 0.1667, 1.0, 0.5501], ["C", 0.3333, 0.3333, 0.5501], ["C", 0.5, 0.6667, 0.5501], ["C", 0.5, 0.1667, 0.5501], ["C", 0.6667, 0.5, 0.5501], ["C", 0.8333, 0.8333, 0.5501], ["C", 0.6667, 1.0, 0.5501], ["C", 0.8333, 0.3333, 0.5501], ["C", 0.0, 0.6667, 0.5501], ["C", 0.0, 0.1667, 0.5501], ["Si", 0.1667, 0.5, 0.5072], ["Si", 0.3333, 0.8333, 0.5072], ["Si", 0.1667, 1.0, 0.5072], ["Si", 0.3333, 0.3333, 0.5072], ["Si", 0.5, 0.6667, 0.5072], ["Si", 0.5, 0.1667, 0.5072], ["Si", 0.6667, 0.5, 0.5072], ["Si", 0.8333, 0.8333, 0.5072], ["Si", 0.6667, 1.0, 0.5072], ["Si", 0.8333, 0.3333, 0.5072], ["Si", 0.0, 0.6667, 0.5072], ["Si", 0.0, 0.1667, 0.5072], ["C", 0.1667, 0.6667, 0.4929], ["C", 0.3333, 0.0, 0.4929], ["C", 0.1667, 0.1667, 0.4929], ["C", 0.3333, 0.5, 0.4929], ["C", 0.5, 0.8333, 0.4929], ["C", 0.5, 0.3333, 0.4929], ["C", 0.6667, 0.6667, 0.4929], ["C", 0.8333, 0.0, 0.4929], ["C", 0.6667, 0.1667, 0.4929], ["C", 0.8333, 0.5, 0.4929], ["C", 0.0, 0.8333, 0.4929], ["C", 0.0, 0.3333, 0.4929], ["Si", 0.1667, 0.6667, 0.4501], ["Si", 0.3333, 0.0, 0.4501], ["Si", 0.1667, 0.1667, 0.4501], ["Si", 0.3333, 0.5, 0.4501], ["Si", 0.5, 0.8333, 0.4501], ["Si", 0.5, 0.3333, 0.4501], ["Si", 0.6667, 0.6667, 0.4501], ["Si", 0.8333, 0.0, 0.4501], ["Si", 0.6667, 0.1667, 0.4501], ["Si", 0.8333, 0.5, 0.4501], ["Si", 0.0, 0.8333, 0.4501], ["Si", 0.0, 0.3333, 0.4501], ["C", 1.0, 0.5, 0.4359], ["C", 0.1667, 0.8333, 0.4359], ["C", 0.0, 0.0, 0.4359], ["C", 0.1667, 0.3333, 0.4359], ["C", 0.3333, 0.6667, 0.4359], ["C", 0.3333, 0.1667, 0.4359], ["C", 0.5, 0.5, 0.4359], ["C", 0.6667, 0.8333, 0.4359], ["C", 0.5, 1.0, 0.4359], ["C", 0.6667, 0.3333, 0.4359], ["C", 0.8333, 0.6667, 0.4359], ["C", 0.8333, 0.1667, 0.4359], ["Si", 1.0, 0.5, 0.393], ["Si", 0.1667, 0.8333, 0.393], ["Si", 0.0, 0.0, 0.393], ["Si", 0.1667, 0.3333, 0.393], ["Si", 0.3333, 0.6667, 0.393], ["Si", 0.3333, 0.1667, 0.393], ["Si", 0.5, 0.5, 0.393], ["Si", 0.6667, 0.8333, 0.393], ["Si", 0.5, 1.0, 0.393], ["Si", 0.6667, 0.3333, 0.393], ["Si", 0.8333, 0.6667, 0.393], ["Si", 0.8333, 0.1667, 0.393], ["C", 0.1667, 0.6667, 0.3787], ["C", 0.3333, 0.0, 0.3787], ["C", 0.1667, 0.1667, 0.3787], ["C", 0.3333, 0.5, 0.3787], ["C", 0.5, 0.8333, 0.3787], ["C", 0.5, 0.3333, 0.3787], ["C", 0.6667, 0.6667, 0.3787], ["C", 0.8333, 0.0, 0.3787], ["C", 0.6667, 0.1667, 0.3787], ["C", 0.8333, 0.5, 0.3787], ["C", 0.0, 0.8333, 0.3787], ["C", 0.0, 0.3333, 0.3787], ["H", 0.1667, 0.6667, 0.3544], ["H", 0.3333, 0.0, 0.3544], ["H", 0.1667, 0.1667, 0.3544], ["H", 0.3333, 0.5, 0.3544], ["H", 0.5, 0.8333, 0.3544], ["H", 0.5, 0.3333, 0.3544], ["H", 0.6667, 0.6667, 0.3544], ["H", 0.8333, 0.0, 0.3544], ["H", 0.6667, 0.1667, 0.3544], ["H", 0.8333, 0.5, 0.3544], ["H", 0.0, 0.8333, 0.3544], ["H", 0.0, 0.3333, 0.3544], ["Si", 0.0023, 0.4994, 0.999], ["Si", 0.1691, 0.8339, 0.9994], ["Si", 0.0068, 0.0006, 0.0016], ["Si", 0.1688, 0.3366, 0.999], ["Si", 0.3373, 0.67, 0.0006], ["Si", 0.3361, 0.1684, 0.9999], ["Si", 0.4991, 0.4965, 0.001], ["Si", 0.6681, 0.8296, 0.9975], ["Si", 0.5034, 0.0042, 0.9993], ["Si", 0.6714, 0.3328, 0.9998], ["Si", 0.8302, 0.6624, 0.9991], ["Si", 0.8357, 0.1626, 0.0004], ["C", 0.1678, 0.6667, 0.0137], ["C", 0.3346, 0.0005, 0.0138], ["C", 0.1708, 0.1705, 0.0143], ["C", 0.3347, 0.5015, 0.0145], ["C", 0.5053, 0.8369, 0.0131], ["C", 0.5035, 0.3319, 0.0143], ["C", 0.6664, 0.6652, 0.0137], ["C", 0.8351, 0.9958, 0.0136], ["C", 0.6702, 0.1664, 0.0142], ["C", 0.8363, 0.5, 0.0136], ["C", 0.0003, 0.8298, 0.0138], ["C", 0.0009, 0.3329, 0.0136], ["Si", 0.1663, 0.6665, 0.0568], ["Si", 0.3334, 1.0, 0.0568], ["Si", 0.1678, 0.168, 0.057], ["Si", 0.3332, 0.5001, 0.057], ["Si", 0.5016, 0.8342, 0.0565], ["Si", 0.5006, 0.3327, 0.057], ["Si", 0.6666, 0.6668, 0.0567], ["Si", 0.8329, 0.9986, 0.0568], ["Si", 0.6671, 0.1665, 0.0569], ["Si", 0.834, 0.4999, 0.0567], ["Si", 0.9998, 0.832, 0.0568], ["Si", 0.0002, 0.3335, 0.0567], ["C", 0.1667, 0.5, 0.0712], ["C", 0.3333, 0.8333, 0.0712], ["C", 0.1667, 1.0, 0.0712], ["C", 0.3333, 0.3333, 0.0712], ["C", 0.5, 0.6667, 0.0712], ["C", 0.5, 0.1667, 0.0712], ["C", 0.6667, 0.5, 0.0712], ["C", 0.8333, 0.8333, 0.0712], ["C", 0.6667, 1.0, 0.0712], ["C", 0.8333, 0.3333, 0.0712], ["C", 0.0, 0.6667, 0.0712], ["C", 0.0, 0.1667, 0.0712], ["Si", 0.1667, 0.5, 0.1142], ["Si", 0.3333, 0.8333, 0.1142], ["Si", 0.1667, 1.0, 0.1142], ["Si", 0.3333, 0.3333, 0.1142], ["Si", 0.5, 0.6667, 0.1142], ["Si", 0.5, 0.1667, 0.1142], ["Si", 0.6667, 0.5, 0.1142], ["Si", 0.8333, 0.8333, 0.1142], ["Si", 0.6667, 1.0, 0.1142], ["Si", 0.8333, 0.3333, 0.1142], ["Si", 0.0, 0.6667, 0.1142], ["Si", 0.0, 0.1667, 0.1142], ["C", 0.1667, 0.6667, 0.1285], ["C", 0.3333, 0.0, 0.1285], ["C", 0.1667, 0.1667, 0.1285], ["C", 0.3333, 0.5, 0.1285], ["C", 0.5, 0.8333, 0.1285], ["C", 0.5, 0.3333, 0.1285], ["C", 0.6667, 0.6667, 0.1285], ["C", 0.8333, 0.0, 0.1285], ["C", 0.6667, 0.1667, 0.1285], ["C", 0.8333, 0.5, 0.1285], ["C", 0.0, 0.8333, 0.1285], ["C", 0.0, 0.3333, 0.1285], ["Si", 0.1667, 0.6667, 0.1713], ["Si", 0.3333, 0.0, 0.1713], ["Si", 0.1667, 0.1667, 0.1713], ["Si", 0.3333, 0.5, 0.1713], ["Si", 0.5, 0.8333, 0.1713], ["Si", 0.5, 0.3333, 0.1713], ["Si", 0.6667, 0.6667, 0.1713], ["Si", 0.8333, 0.0, 0.1713], ["Si", 0.6667, 0.1667, 0.1713], ["Si", 0.8333, 0.5, 0.1713], ["Si", 0.0, 0.8333, 0.1713], ["Si", 0.0, 0.3333, 0.1713], ["C", 1.0, 0.5, 0.1854], ["C", 0.1667, 0.8333, 0.1854], ["C", 0.0, 0.0, 0.1854], ["C", 0.1667, 0.3333, 0.1854], ["C", 0.3333, 0.6667, 0.1854], ["C", 0.3333, 0.1667, 0.1854], ["C", 0.5, 0.5, 0.1854], ["C", 0.6667, 0.8333, 0.1854], ["C", 0.5, 1.0, 0.1854], ["C", 0.6667, 0.3333, 0.1854], ["C", 0.8333, 0.6667, 0.1854], ["C", 0.8333, 0.1667, 0.1854], ["Si", 1.0, 0.5, 0.2284], ["Si", 0.1667, 0.8333, 0.2284], ["Si", 0.0, 0.0, 0.2284], ["Si", 0.1667, 0.3333, 0.2284], ["Si", 0.3333, 0.6667, 0.2284], ["Si", 0.3333, 0.1667, 0.2284], ["Si", 0.5, 0.5, 0.2284], ["Si", 0.6667, 0.8333, 0.2284], ["Si", 0.5, 1.0, 0.2284], ["Si", 0.6667, 0.3333, 0.2284], ["Si", 0.8333, 0.6667, 0.2284], ["Si", 0.8333, 0.1667, 0.2284], ["C", 0.1667, 0.6667, 0.2427], ["C", 0.3333, 0.0, 0.2427], ["C", 0.1667, 0.1667, 0.2427], ["C", 0.3333, 0.5, 0.2427], ["C", 0.5, 0.8333, 0.2427], ["C", 0.5, 0.3333, 0.2427], ["C", 0.6667, 0.6667, 0.2427], ["C", 0.8333, 0.0, 0.2427], ["C", 0.6667, 0.1667, 0.2427], ["C", 0.8333, 0.5, 0.2427], ["C", 0.0, 0.8333, 0.2427], ["C", 0.0, 0.3333, 0.2427], ["H", 0.1667, 0.6667, 0.2669], ["H", 0.3333, 0.0, 0.2669], ["H", 0.1667, 0.1667, 0.2669], ["H", 0.3333, 0.5, 0.2669], ["H", 0.5, 0.8333, 0.2669], ["H", 0.5, 0.3333, 0.2669], ["H", 0.6667, 0.6667, 0.2669], ["H", 0.8333, 0.0, 0.2669], ["H", 0.6667, 0.1667, 0.2669], ["H", 0.8333, 0.5, 0.2669], ["H", 0.0, 0.8333, 0.2669], ["H", 0.0, 0.3333, 0.2669], ["Y", 0.8716, 0.9916, 0.9343], ["Y", 0.6642, 0.3856, 0.8718], ["O", 0.6438, 0.3218, 0.6595], ["O", 0.801, 0.0648, 0.709], ["Y", 0.6182, 0.5989, 0.9277], ["O", 0.4894, 0.4835, 0.6581], ["O", 0.5558, 0.2081, 0.7195], ["O", 0.7831, 0.2505, 0.7653], ["Mg", 0.325, 0.3364, 0.937], ["Y", 0.5113, 0.6527, 0.6891], ["Y", 0.4193, 0.5996, 0.8671], ["O", 0.6725, 0.2092, 0.8409], ["Y", 0.7371, 0.9928, 0.7523], ["Mg", 0.0469, 0.5616, 0.8724], ["Mg", 0.2901, 0.8232, 0.8661], ["O", 0.6339, 0.5979, 0.872], ["O", 0.1923, 0.156, 0.715], ["O", 0.3726, 0.9669, 0.8323], ["Y", 0.6902, 0.1718, 0.6853], ["O", 0.0271, 0.4032, 0.8482], ["O", 0.992, 0.5094, 0.6595], ["O", 0.6753, 0.8225, 0.9592], ["O", 0.2672, 0.3841, 0.8446], ["O", 0.9271, 0.8339, 0.9098], ["Mg", 0.8129, 0.7154, 0.7429], ["O", 0.6792, 0.3264, 0.9625], ["O", 0.4927, 0.8476, 0.8842], ["O", 0.4969, 0.3417, 0.9097], ["Y", 0.8302, 0.3032, 0.9317], ["O", 0.5024, 0.0183, 0.9621], ["Y", 0.9935, 0.6797, 0.9313], ["O", 0.6709, 0.7647, 0.7247], ["Mg", 0.1959, 0.4887, 0.8157], ["O", 0.8574, 0.1882, 0.6566], ["O", 0.0253, 0.0043, 0.9648], ["O", 0.6601, 0.5772, 0.7726], ["O", 0.5037, 0.9985, 0.6597], ["O", 0.1188, 0.8193, 0.7836], ["O", 0.8861, 0.9298, 0.7674], ["Mg", 0.9534, 0.0005, 0.8101], ["O", 0.1036, 0.638, 0.7151], ["Y", 0.6924, 0.6329, 0.8219], ["Mg", 0.1806, 0.9511, 0.8196], ["Mg", 0.1781, 0.0158, 0.9381], ["O", 0.9722, 0.8386, 0.7123], ["O", 0.9016, 0.8071, 0.8253], ["O", 0.4849, 0.8955, 0.7695], ["Y", 0.6801, 0.0583, 0.8711], ["O", 0.7987, 0.489, 0.8212], ["O", 0.0841, 0.7451, 0.8534], ["Y", 0.3264, 0.842, 0.689], ["Y", 0.4898, 0.6259, 0.7617], ["O", 0.1711, 0.839, 0.9614], ["O", 0.0592, 0.5226, 0.7849], ["Mg", 0.9798, 0.8445, 0.8671], ["O", 0.1827, 0.6548, 0.9069], ["O", 0.3672, 0.687, 0.7202], ["O", 0.3797, 0.5329, 0.9136], ["Mg", 0.9981, 0.1749, 0.6869], ["Y", 0.0589, 0.2197, 0.8665], ["Mg", 0.9562, 0.428, 0.7444], ["Y", 0.4462, 0.3019, 0.6901], ["O", 0.1717, 0.1786, 0.9093], ["O", 0.5472, 0.7179, 0.8106], ["O", 0.3109, 0.1406, 0.6581], ["O", 0.3389, 0.682, 0.9638], ["O", 0.2953, 0.6731, 0.8376], ["Y", 0.3854, 0.8468, 0.9297], ["Y", 0.3222, 0.1615, 0.879], ["O", 0.8272, 0.5231, 0.7289], ["O", 0.1601, 0.8363, 0.6599], ["O", 0.0053, 0.4994, 0.9606], ["O", 0.6639, 0.8275, 0.6587], ["Y", 0.8629, 0.3118, 0.8134], ["Mg", 0.4456, 0.833, 0.8137], ["O", 0.8714, 0.4916, 0.8992], ["O", 0.4309, 0.4559, 0.7219], ["O", 0.49, 0.4824, 0.9644], ["Mg", 0.5, 0.1605, 0.819], ["O", 0.4634, 0.2941, 0.8408], ["Y", 0.1543, 0.4996, 0.6872], ["O", 0.8713, 0.1066, 0.8319], ["Mg", 0.4562, 0.0592, 0.752], ["O", 0.8388, 0.1512, 0.9632], ["O", 0.1169, 0.0458, 0.8527], ["O", 0.2943, 0.4351, 0.7802], ["Mg", 0.5099, 0.1939, 0.9382], ["O", 0.9904, 0.0087, 0.6598], ["Mg", 0.3187, 0.294, 0.8092], ["Y", 0.6555, 0.3756, 0.7583], ["O", 0.8178, 0.6498, 0.9617], ["O", 0.2835, 0.933, 0.7289], ["Mg", 0.9944, 0.6597, 0.8124], ["O", 0.3379, 0.1722, 0.9622], ["O", 0.1589, 0.1071, 0.7939], ["O", 0.1591, 0.3311, 0.6591], ["O", 0.2999, 0.9778, 0.9058], ["Mg", 0.8283, 0.853, 0.6845], ["Mg", 0.1397, 0.9947, 0.6831], ["Mg", 0.9437, 0.6405, 0.6912], ["O", 0.3374, 0.6704, 0.6585], ["Mg", 0.2286, 0.3292, 0.7401], ["O", 0.6342, 0.1887, 0.9028], ["Mg", 0.2117, 0.5242, 0.9383], ["Y", 0.2218, 0.7261, 0.7563], ["O", 0.8732, 0.1461, 0.8999], ["Y", 0.1126, 0.9853, 0.7512], ["O", 0.4591, 0.2005, 0.7795], ["O", 0.1753, 0.3509, 0.962], ["O", 0.8279, 0.6797, 0.6607], ["O", 0.0609, 0.3399, 0.7222]]}, "definitions": "The barrier for holes is the channel's valence edge less the insulator's, and that for electrons is the insulator's conduction edge less the channel's. By our own rule, the glass's valence edge passes over one filled level for every 20 anions, which in oxides usually puts it 0.2 to 0.7 eV under the highest, and with nitrogen can put it further. Its conduction edge passes over up to as many empty levels that are spread over fewer than ten atoms.", "run_times": ["r²SCAN and HSE06 on the channel's crystal (8 atoms): 8 s on 16 vCPUs (Intel Xeon).", "melt, quench and vibrations of the glass with PET-MAD, 6 runs (108 atoms): 1,428 to 1,977 s each on 4 vCPUs (AMD EPYC).", "r²SCAN relaxation of the glass in the DFT code, 6 runs (108 atoms): 84 to 479 s each on 16 vCPUs (AMD EPYC, Intel Xeon).", "levels of the glass in the DFT code, once with HSE06 and twice with dielectric-dependent PBE0, 6 runs (108 atoms): 195 to 563 s each on 16 vCPUs (AMD EPYC, Intel Xeon).", "melt and quench of the insulator on the channel with PET-MAD, 10 runs (279 atoms): 1,160 to 1,906 s each on 16 vCPUs (AMD EPYC).", "r²SCAN relaxation of the stack in the DFT code, 10 runs (375 atoms): 198 to 315 s each on 16 vCPUs (AMD EPYC, Intel Xeon)."]}